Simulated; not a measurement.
{"formula": "Ca2HfTiO6", "space_group": "P2_1/c", "property": "quasiparticle band gap", "method": {"name": "G₀W₀ from r²SCAN with the DFT code's correction for the incomplete basis, without phonons or spin–orbit coupling, but for the values that name the coupling", "program": "The DFT code, with the basis correction from", "known_error": "In our tests on 28 compounds of Ti, V or Cr, G₀W₀ from r²SCAN with the basis correction and the self-energy's diagonal alone missed 9 measured band gaps by 0.3 eV on average (by 6% in the median) and by 0.9 at worst, and was too wide in 7 and too narrow in 2. It lay from 0.27 eV below to 2.61 eV above the 19 measured optical gaps, which excitons can lower, and differed from them by 32% in the median. Spin–orbit coupling was included in 24 of those tests."}, "notes": ["For the gap with spin–orbit coupling, each band edge is moved as the coupling moves it in r²SCAN.", "Excitons absorb light below this gap: by some tens of meV in a covalent semiconductor, by up to several tenths of an eV in an oxide, and by 1 to 4 eV where molecular ions or separate groups, such as NO₂⁻ or VO₄³⁻, hold them."], "structure": {"cell": {"a": 5.458, "b": 5.6, "c": 9.501, "beta": 124.85}, "sites": [["Ca", "4e", 0.2618, 0.0479, 0.7501], ["Hf", "2a", 0, 0, 0], ["Ti", "2d", 0.5, 0, 0.5], ["O", "4e", 0.1656, 0.0288, 0.2572], ["O", "4e", 0.2587, 0.6991, 0.0477], ["O", "4e", 0.3524, 0.2117, 0.0489]], "relaxed_in": "r²SCAN", "starting_structure": "a calculated one from the Alexandria database"}, "values": {"band_gap_eV": 4.98, "gap_type": "direct", "valence_top_at": "Γ", "conduction_bottom_at": "Γ", "least_direct_gap_eV": 4.98, "numerical_error_eV": 0.25, "quasiparticle_weight_at_valence_top": 0.76, "quasiparticle_weight_at_conduction_bottom": 0.76, "gap_between_the_same_states_in_r²SCAN_eV": 3.47, "gap_between_the_same_states_with_bare_exchange_eV": 15.6, "band_gap_with_spin_orbit_eV": 4.96, "least_direct_gap_with_spin_orbit_eV": 4.96}, "ground_state": {"method": "r²SCAN", "program": "dft", "energy_above_hull_meV_per_atom": 12, "band_gap_eV": 3.46, "band_gap_with_spin_orbit_eV": 3.44, "magnetic_order": "none"}, "notes_on_the_results": {"notes": ["On 32 k-points, with the screening and the empty bands cut off at 100 eV, G₀W₀'s gap is an unconverged 4.95 eV between the final edge states. Extrapolating the mesh, from 16 and 32 points, changes that by +0.01 eV. The DFT code's own correction for the incomplete basis, taken from two further runs on that finer mesh, one without it and one with it and with the program's own choice of bands and screening cutoff, changes it by +0.03 eV. The numerical error is about ±0.25 eV, mostly from the basis. The basis's share of that error isn't measured for this crystal, but is taken as 40% of the correction, and at least 0.25 eV.", "The compact d levels of Ti converge very slowly with the basis in GW, so where they form a band edge, the gap rests on the DFT code's correction for that basis, and may be off by a few tenths of an eV. Its accuracy isn't established for Ti, where the error may be larger.", "As is usual, this G₀W₀ takes only the self-energy's diagonal, and linearises the quasiparticle equation. The weights Z are from the runs without the basis correction.", "The DFT code gives the quasiparticle levels and their correction for the basis, and our own scripts extrapolate them in k-points and interpolate them onto a denser mesh of k-points."]}, "run_times": {"this_property": ["G₀W₀@r²SCAN quasiparticle energies with their ground state, 2 runs (20 atoms, 635 bands, 100 eV screening cutoff): 27 s (16 k-points) and 75 s (32 k-points) on 16 vCPUs (Intel Xeon).", "r²SCAN single point with band energies (20 atoms, 36 k-points, bands at 9 k-points): 13 s on 4 vCPUs (Intel Xeon).", "G₀W₀@r²SCAN quasiparticle energies without the basis correction, with their ground state (20 atoms, 32 k-points, 635 bands, 100 eV screening cutoff): 3.2 min on 4 vCPUs (Intel Xeon).", "G₀W₀@r²SCAN quasiparticle energies with the basis correction, with their ground state (20 atoms, 32 k-points, 459 bands, 100 eV screening cutoff): 4.0 min on 4 vCPUs (Intel Xeon).", "r²SCAN+SOC single point with band energies (20 atoms, 36 k-points, with a search for the band edges over many further k-points): 17 s on 16 vCPUs (Intel Xeon).", "Together these used 62 vCPU-minutes."]}}